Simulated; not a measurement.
{"formula": "Ba4HfTi3O12", "space_group": "I4mm", "property": "large polarons", "method": {"name": "r²SCAN, by Fröhlich's model and Feynman's solution of it, from the band masses, the Born charges and the vibrations at Γ", "program": "dft", "known_error": "In our tests on six simple semiconductors and halides, the electrons' coupling lay within 20% of the value that follows from measurements in five (listed by Devreese, arXiv:cond-mat/0004497) and was half of it in CuCl (whose measured phonon we took from memory), and holes, edges of d or f bands and compounds of Pb, Bi or Po weren't tested."}, "notes": ["The values leave out spin–orbit coupling.", "The remaining notes are on the crystal's structure and ground state.", "The gap in r²SCAN is typically 20 to 30% too narrow, by our tests."], "caution": "Some of these results are doubtful; see the notes after them.", "structure": {"cell": {"a": 8.061, "c": 8.185}, "sites": [["Ba", "8c", 0.2493, 0.2493, 0], ["Hf", "2a", 0, 0, 0.2527], ["Ti", "2a", 0, 0, 0.7507], ["Ti", "4b", 0, 0.5, 0.2377], ["O", "2a", 0, 0, 0.0001], ["O", "2a", 0, 0, 0.5129], ["O", "4b", 0, 0.5, 0.0154], ["O", "8d", 0.2496, 0, 0.7557], ["O", "8d", 0.2574, 0, 0.2584]], "relaxed_in": "r²SCAN", "starting_structure": "an ordered model of a disordered alloy, made by putting other elements into a structure from the Materials Project or the Crystallography Open Database and relaxing it with the learned potential PET-OMat"}, "values": {"electron_frohlich_coupling": null, "electron_polaron_binding_meV": null, "electron_polaron_mass_m_e": null, "hole_frohlich_coupling": null, "hole_polaron_binding_meV": null, "hole_polaron_mass_m_e": null, "mean_longitudinal_polar_phonon_meV": null}, "ground_state": {"method": "r²SCAN", "program": "dft", "energy_above_hull_meV_per_atom": 8, "magnetic_order": "none"}, "notes_on_the_results": {"notes": ["A vibration at Γ is imaginary, at 229i cm⁻¹, so the crystal would distort. That vibration's kinetic energy is 58% Ti and 42% O. The model can't be solved with that vibration. ε∞, which doesn't depend on the vibrations, is 5.25."]}, "run_times": {"this_property": ["r²SCAN DFPT Γ-point phonons, permittivity and Born charges with their ground state (20 atoms, 4×4×4 k-mesh, 4×4×4 k-mesh for the density and further k-points of its own for the field's response): 52 s on 16 vCPUs (AMD EPYC).", "r²SCAN single point with band energies, 2 runs (20 atoms, 32 k-points, bands at 49 k-points): 11 to 12 s each on 16 vCPUs (AMD EPYC).", "Together these used 20 vCPU-minutes."]}}